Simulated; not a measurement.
{"series": "SiN*, on the clean faces of conductors", "what_changes": "the face", "about": "These values are gathered from the members' own records, and the series may have further members that aren't given here. A pair of members is compared in the methods that have both. The methods disagree on it if two put it in opposite orders, each by more than any stated margin, and it's otherwise too close to tell if one is within that margin. Signs are counted likewise. A percentage is null where the mean size is within the margin. Agreement between methods doesn't show that they're right.", "quantities": [{"quantity": "the energy of NH3(g) + SiH4(g) → SiN* + 3.5 H2(g), in eV", "methods_and_checks": ["Plane-wave PAW DFT. rev-vdW-DF2 made the structures and vibrations, from starts that learned potentials proposed, and r²SCAN+rVV10, optB88-vdW and RPBE are single points on those structures. optB88-vdW is close kin to rev-vdW-DF2, so their agreement shows little, and RPBE has no dispersion, so it binds large fragments too weakly. A star marks what is adsorbed. Each fragment is alone in its cell on a clean face, where a film that grows is crowded and rough. Energies are electronic, with no zero-point energy unless they say so. Against 9 binding energies of H, O and small molecules on Ru, Rh and Ir, derived from measurements, the mean absolute error was 0.33 eV (29% of the mean size) in rev-vdW-DF2, 0.49 (43%) in r²SCAN+rVV10, 0.33 (29%) in optB88-vdW and 0.29 (25%) in RPBE. In rev-vdW-DF2, all of them were too strong. RPBE's error is mostly that of NH₃ and two alkanes, which it binds too weakly or not at all. In rev-vdW-DF2, 7 differences between them of over 0.2 eV (0.61 on average) were 25% off, and 100% had the right sign. So rev-vdW-DF2 missed our pass mark (0.2 eV and 25%, with differences under 50% off and 85% right in sign). Trends between faces are barely tested. No measured case had a halogen, a precursor or a large ligand, or was on Mo or a compound. No measured case had B, Si, P, a bare cluster or a C–C scission, and the error in an energy of formation grows with each atom."], "members": [{"member": "Al₃Sc(111)", "rev-vdW-DF2": -0.57, "r²SCAN+rVV10": -0.4, "optB88-vdW": -0.64, "RPBE": 0.08}, {"member": "Al₃Ta(110)", "rev-vdW-DF2": -0.53, "r²SCAN+rVV10": -0.3, "optB88-vdW": -0.58, "RPBE": 0.12}, {"member": "Al₃Ti(110)", "rev-vdW-DF2": -0.79, "r²SCAN+rVV10": -0.58, "optB88-vdW": -0.86, "RPBE": -0.1}, {"member": "C54-TiSi₂(111)", "rev-vdW-DF2": -0.38, "r²SCAN+rVV10": -0.08, "optB88-vdW": -0.34, "RPBE": 0.45}, {"member": "CoAl(110)", "rev-vdW-DF2": -0.55, "r²SCAN+rVV10": -0.42, "optB88-vdW": -0.55, "RPBE": 0.21}, {"member": "CoSi(100)", "rev-vdW-DF2": -0.09, "r²SCAN+rVV10": 0.06, "optB88-vdW": 0.0, "RPBE": 0.64}, {"member": "CoSi₂(111)", "rev-vdW-DF2": 0.13, "r²SCAN+rVV10": 0.24, "optB88-vdW": 0.13, "RPBE": 0.74}, {"member": "CsCl-type RuSi(110)", "rev-vdW-DF2": -0.01, "r²SCAN+rVV10": 0.21, "optB88-vdW": 0.02, "RPBE": 0.82}, {"member": "Ir(111)", "rev-vdW-DF2": -0.46, "r²SCAN+rVV10": -0.39, "optB88-vdW": -0.36, "RPBE": 0.32}, {"member": "Ir(211)", "rev-vdW-DF2": -1.67, "r²SCAN+rVV10": -1.83, "optB88-vdW": -1.52, "RPBE": -0.92}, {"member": "IrAl(110)", "rev-vdW-DF2": -0.2, "r²SCAN+rVV10": -0.06, "optB88-vdW": -0.19, "RPBE": 0.52}, {"member": "MnP-type RhSi(011)", "rev-vdW-DF2": 0.15, "r²SCAN+rVV10": 0.36, "optB88-vdW": 0.18, "RPBE": 0.8}, {"member": "Mo(110)", "rev-vdW-DF2": -1.69, "r²SCAN+rVV10": -1.61, "optB88-vdW": -1.64, "RPBE": -0.99}, {"member": "Mo(321)", "rev-vdW-DF2": -2.21, "r²SCAN+rVV10": -2.24, "optB88-vdW": -2.08, "RPBE": -1.42}, {"member": "Mo₃Si(110)", "rev-vdW-DF2": -0.5, "r²SCAN+rVV10": -0.3, "optB88-vdW": -0.42, "RPBE": 0.25}, {"member": "NbSi₂(10-12)", "rev-vdW-DF2": -1.17, "r²SCAN+rVV10": -0.94, "optB88-vdW": -1.18, "RPBE": -0.42}, {"member": "NiAl(110)", "rev-vdW-DF2": 0.05, "r²SCAN+rVV10": 0.17, "optB88-vdW": 0.03, "RPBE": 0.78}, {"member": "NiSi(111)", "rev-vdW-DF2": -0.25, "r²SCAN+rVV10": -0.28, "optB88-vdW": -0.15, "RPBE": 0.46}, {"member": "NiSi₂(111)", "rev-vdW-DF2": 0.53, "r²SCAN+rVV10": 0.75, "optB88-vdW": 0.49, "RPBE": 1.13}, {"member": "PtSi(011)", "rev-vdW-DF2": 0.49, "r²SCAN+rVV10": 0.64, "optB88-vdW": 0.48, "RPBE": 1.08}, {"member": "Rh(111)", "rev-vdW-DF2": -0.61, "r²SCAN+rVV10": -0.53, "optB88-vdW": -0.53, "RPBE": 0.19}, {"member": "Rh(211)", "rev-vdW-DF2": -1.66, "r²SCAN+rVV10": -1.75, "optB88-vdW": -1.53, "RPBE": -0.91}, {"member": "RhAl(110)", "rev-vdW-DF2": -0.11, "r²SCAN+rVV10": 0.07, "optB88-vdW": -0.12, "RPBE": 0.62}, {"member": "Ru(0001)", "rev-vdW-DF2": -1.07, "r²SCAN+rVV10": -0.96, "optB88-vdW": -0.99, "RPBE": -0.27}, {"member": "Ru(10-15)", "rev-vdW-DF2": -1.94, "r²SCAN+rVV10": -2.0, "optB88-vdW": -1.8, "RPBE": -1.22}, {"member": "RuAl(100)", "rev-vdW-DF2": 0.0, "r²SCAN+rVV10": 0.33, "optB88-vdW": -0.08, "RPBE": 0.6}, {"member": "TaSi₂(10-12)", "rev-vdW-DF2": -1.16, "r²SCAN+rVV10": -0.94, "optB88-vdW": -1.17, "RPBE": -0.39}, {"member": "tetragonal MoSi₂(112)", "note": "It moves distant atoms of the slab by up to 0.52 Å, so its energy may include a change of the face itself.", "rev-vdW-DF2": -0.34, "r²SCAN+rVV10": -0.09, "optB88-vdW": -0.35, "RPBE": 0.34}, {"member": "tetragonal WSi₂(112)", "note": "It moves distant atoms of the slab by up to 0.49 Å, so its energy may include a change of the face itself.", "rev-vdW-DF2": -0.32, "r²SCAN+rVV10": -0.1, "optB88-vdW": -0.32, "RPBE": 0.37}, {"member": "γ-TiAl(110)", "rev-vdW-DF2": -1.39, "r²SCAN+rVV10": -1.24, "optB88-vdW": -1.41, "RPBE": -0.66}, {"member": "δ-Ni₂Si(100)", "rev-vdW-DF2": -0.13, "r²SCAN+rVV10": -0.1, "optB88-vdW": -0.06, "RPBE": 0.62}, {"member": "θ-CuAl₂(001)", "rev-vdW-DF2": -0.25, "r²SCAN+rVV10": -0.1, "optB88-vdW": -0.34, "RPBE": 0.36}], "agreement": {"margin": 0.05, "all methods but RPBE": {"on_each_member's_sign": {"agree": 27, "disagree": 3, "too_close_to_tell": 2}, "on_each_pair's_order": {"agree": 434, "disagree": 14, "too_close_to_tell": 48}}, "all methods": {"on_each_member's_sign": {"agree": 14, "disagree": 16, "too_close_to_tell": 2}, "on_each_pair's_order": {"agree": 431, "disagree": 19, "too_close_to_tell": 46}}, "r²SCAN+rVV10 against rev-vdW-DF2": {"on_each_member's_sign": {"agree": 27, "disagree": 2, "too_close_to_tell": 3}, "on_each_pair's_order": {"agree": 446, "disagree": 5, "too_close_to_tell": 45}, "mean_difference": 0.134, "mean_absolute_difference_as_percent_of_the_mean_size": 23.5, "mean_absolute_difference_in_changes_between_members_as_percent_of_their_mean_size": 15.9}, "optB88-vdW against rev-vdW-DF2": {"on_each_member's_sign": {"agree": 28, "disagree": 0, "too_close_to_tell": 4}, "on_each_pair's_order": {"agree": 456, "disagree": 1, "too_close_to_tell": 39}, "mean_difference": 0.0256, "mean_absolute_difference_as_percent_of_the_mean_size": 8.4, "mean_absolute_difference_in_changes_between_members_as_percent_of_their_mean_size": 9.9}, "RPBE against rev-vdW-DF2": {"on_each_member's_sign": {"agree": 14, "disagree": 15, "too_close_to_tell": 3}, "on_each_pair's_order": {"agree": 455, "disagree": 4, "too_close_to_tell": 37}, "mean_difference": 0.716, "mean_absolute_difference_as_percent_of_the_mean_size": 107.0, "mean_absolute_difference_in_changes_between_members_as_percent_of_their_mean_size": 9.8}}}]}